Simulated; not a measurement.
{"formula": "CsLiMoO4", "space_group": "P6_3", "property": "effective masses", "method": {"name": "r²SCAN without spin–orbit coupling or phonons, as the bare bands' conductivity masses, averaged over each edge's carriers at 300 K", "program": "The DFT code and BoltzTraP2 26.3.1"}, "notes": ["A carrier's mass is the harmonic mean over directions.", "The distance to the next band is the least at one k-point, among the states within 0.1 eV of the edge.", "Coordinates of k are in the reciprocal axes of the conventional cell.", "The remaining notes are on the crystal's structure and ground state.", "In a wide-gap oxide of Ti, V, Nb, Ta, Mo or W, the gap in r²SCAN is typically 0 to 15% below the measured edge of absorption, by our tests."], "caution": "Some of these results are doubtful; see the notes after them.", "values": {"electron_mass_mₑ": 8.3, "electron_masses_by_direction_mₑ": {"in the ab plane": 23, "along c": 3.6}, "electron_density_of_states_mass_mₑ": 14, "effective_density_of_conduction_states_at_300_K_per_cm3": 1.3e+21, "conduction_bottom_at": "M", "distance_to_the_next_conduction_band_eV": 0.0, "hole_mass_mₑ": 9.6, "hole_masses_by_direction_mₑ": {"in the ab plane": 40, "along c": 3.8}, "hole_density_of_states_mass_mₑ": 21, "effective_density_of_valence_states_at_300_K_per_cm3": 2.4e+21, "valence_top_at": "near k = (0, 0, 0.23)", "distance_to_the_next_valence_band_eV": 0.0}, "structure": {"cell": {"a": 5.677, "c": 9.68}, "sites": [["Cs", "2a", 0, 0, 0], ["Li", "2b", "1/3", "2/3", 0.1694], ["Mo", "2b", "1/3", "2/3", 0.785], ["O", "2b", "1/3", "2/3", 0.9677], ["O", "6c", 0.0208, 0.393, 0.7265]], "relaxed_in": "r²SCAN", "starting_structure": "a calculated one from the Open Quantum Materials Database"}, "ground_state": {"method": "r²SCAN", "program": "dft", "energy_above_hull_meV_per_atom": 8, "magnetic_order": "none"}, "notes_on_the_results": {"notes": ["The valence band comes within 0.02 eV of its top at M too.", "The remaining notes are on the crystal's structure and ground state.", "The crystal lies 8 meV per atom above another structure of this formula, one from OQMD in space group Cc."], "on_the_method": {"known_error": "We have no test on bands as narrow as its electrons' and holes', whose masses depend strongly on the functional, and whose real carriers often hop as small polarons."}}, "run_times": {"this_property": ["r²SCAN single point with band energies, 2 runs (14 atoms, 48 k-points): 10 s (bands at 1 k-point) and 21 s (bands at 36 k-points) on 4 vCPUs (Intel Xeon).", "r²SCAN single point with band energies, 4 runs (14 atoms, 48 k-points): from 12 s (bands at 320 k-points) to 17 s (bands at 252 k-points) on 16 vCPUs, summing to 58 s.", "BoltzTraP2, band interpolation and Boltzmann transport (14 atoms, 12 bands, 467 irreducible k-points): 7 s on 4 vCPUs (AMD EPYC).", "Together these used 18 vCPU-minutes."]}}